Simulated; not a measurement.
{"material": "Fm-3m Ir(111) on R-3m HgIn(01-12)", "family": "joints between two conductors", "design": {"substrate": "HgIn", "film": "Ir", "fit": 1}, "method": "One abrupt interface between two stoichiometric slabs in vacuum, at 0 K, with the film strained to the substrate. Indices are on the axes of each space group's standard setting. Each crystal was relaxed beforehand in r²SCAN+rVV10 in VASP. The learned potential PET-MAD ranked its faces and endings, and with D3 chose the arrangement, and but for magnetic metals and some other magnets set the film's thinning and inner displacements and each slab's far face, which DFT holds as they are. r²SCAN+rVV10 in our DFT code (PAW, 480 eV, dipole correction) relaxed up to 6 Å on each side of the interface, and the same atoms of each slab alone, for up to three pairs of endings. The values are those of the pair with the highest work of separation less the cost of its two cuts, which is the potential's less what the bare slabs gain in DFT.", "check_against_measurements": {"summary": "The works were compared with published values for 30 pairs. The 6 pairs of solid elements, whose values rest on estimated surface energies, were 0.27 J/m² off (root mean square), but the 24 of a metal on a carbide, nitride or boride, mostly measured as liquid drops and then raised by 28% (the median by which the solid metals' calculated surface energies exceed their liquids' measured surface tensions), were 1.3 J/m² too high on average, and their differences hardly beat predicting none (1.15 against 1.26 J/m²). The work functions of 41 faces, nearly all of elements, were 0.31 eV off, and 0.11 eV too low on average. Works between other compounds, and the distance, are unchecked. About a fifth of the library was added after this comparison: most of its magnets, ordered alloys and semimetals, every crystal of over 24 atoms, and those with Pr, Nd or a noble gas.", "properties": {"work of separation": {"bar": "missed, with an error in a change of 1.18 J/m², against a bar of 0.45 and 1.44 for predicting no change", "least_change_taken_as_resolved": "1.45 J/m²"}, "contact potential": {"bar": "missed, with an error in a change of 0.41 eV, against a bar of 0.30 and 0.82 for predicting no change", "least_change_taken_as_resolved": "0.45 eV"}}}, "warnings": ["Nothing tests how far the two crystals would react in time, or whether this interface could be grown. Other faces, endings or oxygen contents can give very different values."], "substrate": {"formula": "HgIn", "space_group": "R-3m", "lattice_lengths_A": [3.67, 3.67, 12.975], "face": "(01-12)", "cells_in_the_ending": 1, "outer_planes_before_relaxing": "HgIn, HgIn at 2.9 Å", "on_the_relaxed_bare_face": "each element's outermost atom lies at a depth of 0.0 Å for Hg and 0.4 Å for In", "bare_work_function_eV": 4.07}, "film": {"formula": "Ir", "space_group": "Fm-3m", "lattice_lengths_A": [3.833, 3.833, 3.833], "face": "(111)", "cells_in_the_ending": 1, "outer_planes_before_relaxing": "Ir, Ir at 2.2 Å", "note": "The lattice lengths are the unstrained crystal's, and the bare levels the strained film's.", "bare_work_function_eV": 5.59}, "fit": "8 cells of Ir(111) on 3 of HgIn(01-12), with [1-21] along [01-1-1], in 53.0 Å² and 78 atoms; the film is strained by +2.6% and +1.6% in the plane and −0.9% along its normal", "values": {"work_of_separation_J_per_m2": 3.05, "shortest_distance_across_A": 2.71, "contact_potential_eV": 1.52}, "standard_errors": {}, "definitions": {"work_of_separation_J_per_m2": "The energy to part the interface into two relaxed slabs, with the film still strained.", "shortest_distance_across_A": "The shortest distance between an atom of the substrate and one of the film.", "contact_potential_eV": "The film's work function less the substrate's, on the bare faces that join."}, "search": ["the learned potential PET-MAD, with D3's dispersion, relaxed 32 placings, and has a work of separation of 2.82 J/m² for this one", "HgIn ends, before relaxing and in one cell of its face, in HgIn, HgIn at 2.9 Å"], "other_endings": [], "bonding": "shortest distance across 2.71 Å (Ir–In, the film's atom first); contacts within 1.17 times their covalent radii and 0.7 Å of both atoms' shortest: Ir–In 17.0 per nm² at 2.71–3.09 Å, Ir–Hg 13.2 per nm² at 2.78–2.97 Å", "structure": {"cell_A": [[0.0, 4.816, 0.0], [-11.01, 0.0, 0.0], [0.0, 0.0, 38.4]], "symbols": "Hg In Hg In Hg In Hg In Hg In Hg In Hg In Hg In Hg In Hg In Hg In Hg In Hg In Hg In Hg In Ir Ir Ir Ir Ir Ir Ir Ir Ir Ir Ir Ir Ir Ir Ir Ir Ir Ir Ir Ir Ir Ir Ir Ir Ir Ir Ir Ir Ir Ir Ir Ir Ir Ir Ir Ir Ir Ir Ir Ir Ir Ir Ir Ir Ir Ir Ir Ir", "substrate_atoms": 30, "positions_from_the_learned_potential_A": [[-7.33, 4.58, 6.88], [-5.49, 2.18, 7.2], [-5.52, 0.67, 9.84], [-7.35, 3.11, 9.93], [-7.34, 2.02, 12.68], [-5.5, 4.43, 12.68], [-5.5, 3.46, 15.51], [-7.33, 1.09, 15.46], [-7.35, 0.41, 18.21], [-5.6, 2.85, 18.35], [-3.66, 4.58, 6.88], [-1.82, 2.18, 7.2], [-1.85, 0.67, 9.84], [-3.68, 3.11, 9.93], [-3.67, 2.02, 12.68], [-1.84, 4.43, 12.68], [-1.83, 3.34, 15.46], [-3.67, 0.97, 15.41], [-3.66, 0.7, 18.21], [-1.83, 3.25, 18.35], [-11.0, 4.58, 6.88], [-9.16, 2.18, 7.2], [-9.19, 0.67, 9.84], [-0.01, 3.11, 9.93], [0.0, 2.02, 12.68], [-9.17, 4.43, 12.68], [-9.17, 3.43, 15.5], [-10.99, 0.95, 15.41], [-0.03, 0.72, 18.21], [-9.09, 2.87, 18.35], [-7.33, 3.47, 31.52], [-5.96, 2.66, 29.39], [-5.96, 4.26, 27.21], [-7.33, 3.46, 24.98], [-5.96, 2.65, 22.81], [-5.95, 4.28, 20.64], [-10.09, 3.47, 31.52], [-8.71, 2.66, 29.39], [-8.71, 4.26, 27.21], [-10.09, 3.45, 24.98], [-8.7, 2.65, 22.81], [-8.72, 4.28, 20.65], [-8.71, 1.06, 31.52], [-7.34, 0.25, 29.39], [-7.34, 1.85, 27.21], [-8.71, 1.05, 24.98], [-7.33, 0.24, 22.82], [-7.33, 1.86, 20.61], [-1.83, 3.47, 31.52], [-0.45, 2.66, 29.39], [-0.46, 4.26, 27.21], [-1.83, 3.45, 24.99], [-0.46, 2.64, 22.82], [-0.45, 4.25, 20.64], [-0.45, 1.06, 31.52], [-10.09, 0.25, 29.39], [-10.09, 1.85, 27.21], [-0.46, 1.04, 24.98], [-10.08, 0.24, 22.83], [-10.1, 1.84, 20.66], [-4.58, 3.47, 31.52], [-3.21, 2.66, 29.39], [-3.21, 4.26, 27.21], [-4.58, 3.45, 24.98], [-3.2, 2.64, 22.81], [-3.21, 4.25, 20.64], [-3.2, 1.06, 31.52], [-1.83, 0.25, 29.39], [-1.83, 1.85, 27.21], [-3.2, 1.04, 24.99], [-1.83, 0.22, 22.82], [-1.83, 1.83, 20.64], [-5.96, 1.06, 31.52], [-4.58, 0.25, 29.39], [-4.58, 1.85, 27.21], [-5.96, 1.05, 24.98], [-4.59, 0.24, 22.83], [-4.57, 1.84, 20.66]], "relaxed_positions_A": [[-7.33, 4.58, 6.88], [-5.49, 2.18, 7.2], [-5.52, 0.67, 9.84], [-7.35, 3.11, 9.93], [-7.34, 2.02, 12.68], [-5.5, 4.43, 12.68], [-5.51, 3.43, 15.49], [-7.34, 1.04, 15.46], [-7.34, 0.46, 18.24], [-5.57, 2.9, 18.35], [-3.66, 4.58, 6.88], [-1.82, 2.18, 7.2], [-1.85, 0.67, 9.84], [-3.68, 3.11, 9.93], [-3.67, 2.02, 12.68], [-1.84, 4.43, 12.68], [-1.83, 3.36, 15.46], [-3.68, 0.97, 15.44], [-3.65, 0.71, 18.25], [-1.83, 3.24, 18.37], [-11.0, 4.58, 6.88], [-9.16, 2.18, 7.2], [-9.19, 0.67, 9.84], [-0.01, 3.11, 9.93], [0.0, 2.02, 12.68], [-9.17, 4.43, 12.68], [-9.16, 3.42, 15.49], [-10.99, 0.97, 15.44], [-0.03, 0.72, 18.25], [-9.11, 2.9, 18.35], [-7.33, 3.47, 31.53], [-5.95, 2.66, 29.4], [-5.96, 4.26, 27.21], [-7.33, 3.46, 25.01], [-5.96, 2.66, 22.82], [-5.96, 4.27, 20.67], [-10.08, 3.47, 31.53], [-8.71, 2.66, 29.4], [-8.71, 4.26, 27.21], [-10.09, 3.45, 25.01], [-8.71, 2.66, 22.82], [-8.7, 4.27, 20.67], [-8.71, 1.06, 31.53], [-7.33, 0.26, 29.4], [-7.33, 1.86, 27.21], [-8.71, 1.06, 25.01], [-7.33, 0.25, 22.84], [-7.33, 1.86, 20.65], [-1.82, 3.47, 31.53], [-0.45, 2.66, 29.4], [-0.45, 4.26, 27.21], [-1.83, 3.45, 25.02], [-0.45, 2.65, 22.83], [-0.45, 4.24, 20.67], [-0.45, 1.06, 31.53], [-10.08, 0.26, 29.4], [-10.09, 1.86, 27.21], [-0.45, 1.05, 25.01], [-10.08, 0.24, 22.84], [-10.09, 1.83, 20.68], [-4.58, 3.47, 31.53], [-3.2, 2.66, 29.4], [-3.2, 4.26, 27.21], [-4.58, 3.45, 25.01], [-3.2, 2.65, 22.83], [-3.21, 4.24, 20.67], [-3.2, 1.06, 31.53], [-1.83, 0.26, 29.4], [-1.83, 1.86, 27.21], [-3.2, 1.05, 25.01], [-1.83, 0.23, 22.83], [-1.83, 1.82, 20.67], [-5.95, 1.06, 31.53], [-4.58, 0.26, 29.4], [-4.58, 1.86, 27.21], [-5.95, 1.06, 25.01], [-4.59, 0.24, 22.84], [-4.58, 1.83, 20.68]], "largest_force_eV_per_A": 0.029}, "run_times": ["structure search with the learned potential PET-MAD and D3 (78 atoms): 125 s on 16 vCPUs (AMD EPYC).", "r²SCAN+rVV10 relaxation of a slab in our DFT code, 3 runs (30 to 78 atoms): 29 to 444 s each on 16 vCPUs (AMD EPYC, Intel Xeon).", "r²SCAN+rVV10 single point of a slab in our DFT code, 3 runs (30 to 78 atoms): 30 to 292 s each on 16 vCPUs (AMD EPYC, Intel Xeon)."]}